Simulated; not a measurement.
{"formula": "SrCu2S2", "space_group": "Pnma", "property": "electronic permittivity and Born charges", "method": {"name": "HSE06 perturbation theory, with the ions held, on the structure from r²SCAN", "program": "our DFT code", "known_error": "In our tests of HSE06 on 19 crystals without moments, the electronic permittivity was typically 2% from the measured one, and at worst 35% too low."}, "notes": ["The indices and the reflectance, at normal incidence, hold well below the gap and above the vibrations, and the polarisability is by Clausius and Mossotti's relation. A single permittivity is a mean over directions, and the single index and the reflectance follow from the mean electronic permittivity. The principal indices are listed lowest first, and the birefringence is their spread.", "Tensors have x along a and y in the plane of a and b, and a Born tensor is that of the atom at its site's listed position, with a row for each direction of the field. An element's sites are numbered in the structure's order.", "The structure's stability wasn't tested in HSE06.", "The remaining notes are on the crystal's structure and ground state.", "r²SCAN puts Cu's and Ag's filled d levels too high, so such a compound's gap is typically 0.6 to 1.1 eV too narrow, and can close."], "caution": "Some of these results are doubtful; see the notes after them.", "structure": {"cell": {"a": 9.212, "b": 3.893, "c": 10.034}, "sites": [["Sr", "4c", 0.249, 0.25, 0.1843], ["Cu", "4c", 0.0536, 0.25, 0.9005], ["Cu", "4c", 0.0757, 0.25, 0.4557], ["S", "4c", 0.3298, 0.25, 0.4692], ["S", "4c", 0.4812, 0.25, 0.8228]], "relaxed_in": "r²SCAN", "starting_structure": "a calculated one from the Open Quantum Materials Database"}, "values": {"electronic_permittivity": 6.76, "refractive_index": 2.6, "principal_refractive_indices": [2.566, 2.566, 2.665], "birefringence": 0.1, "reflectance_below_the_gap": 0.197, "electronic_polarisability_Å3_per_formula_unit": 14.1, "electronic_permittivity_tensor": [[6.59, 0, 0], [0, 6.58, 0], [0, 0, 7.1]], "born_charges_e": [{"site": "Sr", "mean": 2.74, "tensor": [[2.75, 0, 0.28], [0, 2.5, 0], [-0.27, 0, 2.99]]}, {"site": "Cu1", "mean": 0.8, "tensor": [[0.67, 0, -0.01], [0, 0.79, 0], [-0.09, 0, 0.93]]}, {"site": "Cu2", "mean": 0.83, "tensor": [[0.78, 0, -0.07], [0, 0.94, 0], [-0.1, 0, 0.77]]}, {"site": "S1", "mean": -2.19, "tensor": [[-2.19, 0, -0.03], [0, -1.96, 0], [-0.17, 0, -2.42]]}, {"site": "S2", "mean": -2.19, "tensor": [[-2.01, 0, -0.1], [0, -2.27, 0], [-0.21, 0, -2.28]]}]}, "ground_state": {"method": "r²SCAN", "program": "our DFT code", "energy_above_hull_meV_per_atom": 12, "magnetic_order": "none"}, "notes_on_the_results": {"notes": ["Those differ slightly, which adds to the error of any difference between the runs, and can by itself fail a check.", "The field's k-mesh was a little too coarse. So HSE06's response is corrected by two thirds of the change that r²SCAN shows from that mesh to a converged one, since HSE06's electronic permittivity changed by about that share in our tests. Uncorrected, the mean electronic permittivity is 6.57.", "Where the gap without exact exchange is narrow or closed, as it is here, HSE06's electronic permittivity can be far off.", "The remaining notes are on the crystal's structure and ground state.", "An estimate puts this formula's other structure higher. It rests on a stored DFT result in VASP's r²SCAN+rVV10, shifted by a fit to the scale of our DFT code's r²SCAN. Only the shift depends on a structure that a learned potential relaxed."]}, "run_times": {"this_property": ["Our DFT code, HSE06 single point (20 atoms, 24 k-points): 39 s on 16 vCPUs (Intel Xeon).", "Our DFT code, HSE06 DFPT permittivity and Born charges with their ground state (20 atoms, 24 k-points): 23 min on 32 vCPUs (Intel Xeon).", "Our DFT code, r²SCAN DFPT permittivity and Born charges with their ground state (20 atoms, 24 k-points): 85 s on 16 vCPUs (AMD EPYC).", "Our DFT code, r²SCAN DFPT permittivity and Born charges with their ground state (20 atoms, 72 k-points, further k-points of its own for the field's response): 85 s on 16 vCPUs (AMD EPYC).", "Together these used 13 vCPU-hours."]}}